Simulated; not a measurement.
{"formula": "Mo8Cr", "space_group": "I4/mmm", "property": "magnetic moments under pressure", "method": {"name": "r²SCAN, from cells of slightly less and more volume with the shape and atoms relaxed, at 0 K", "program": "dft", "known_error": "In our tests of r²SCAN on three strongly magnetic metals, the net moment's fall with pressure was within 12% of the measured one in two of them, but three times too small in YFe₂, and in 29 crystals whose d ln m/d ln V was 1 or more, another meta-GGA found no magnetic order in half, and typically differed by a factor of two in the rest."}, "notes": ["The remaining notes are on the crystal's structure and ground state.", "r²SCAN puts the magnetic metals Cr, Fe and Co too low in energy beside many of their compounds, so one that has been made can seem unstable, most of all where that element is among its competing phases.", "r²SCAN can give a metal moments that are too large, or that the real one lacks, and can choose the wrong order."], "values": {"log_moment_slope_with_log_volume": 8.36, "hydrostatic_bulk_modulus_GPa": 245}, "structure": {"cell": {"a": 9.375, "c": 3.129}, "sites": [["Mo", "8h", 0.3348, 0.3348, 0], ["Mo", "8i", 0.3311, 0, 0], ["Cr", "2a", 0, 0, 0]], "relaxed_in": "r²SCAN", "starting_structure": "a calculated one from the Alexandria database"}, "ground_state": {"method": "r²SCAN", "program": "dft", "energy_above_hull_meV_per_atom": 63, "magnetic_order": "antiferromagnetic"}, "notes_on_the_results": {"notes": ["With 2% less and more volume (steps of 0.02 in ln V), and the shape and atoms relaxed, in the same magnetic order, the pressure changes by +5.13 and −4.67 GPa, which is a bulk modulus of 245 GPa. Each 1% of volume changes a by 0.33% and c by 0.33%.", "The integral of the spin density's size, which is 0.44 μB per atom, changes by −17.09% when squeezed and by +16.36% when stretched, so d ln m/d ln V is 8.36."]}, "run_times": {"this_property": ["r²SCAN relaxation in a fixed cell, 5 runs (18 atoms, 324 k-points, spin-polarised): from 25 s (1 step) to 53 s (4 steps) on 16 vCPUs (AMD EPYC), summing to 3.1 min."]}}